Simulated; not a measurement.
{"formula": "Hf(H2PO4)(PO4)·2H2O", "space_group": "P2_1", "property": "band gap", "method": {"name": "HSE06, without phonons or spin–orbit coupling, but for the values that name the coupling", "program": "dft"}, "notes": ["The change that spin–orbit coupling makes to the gap is from HSE06 made self-consistent with it.", "Coordinates of k are in the reciprocal axes of the conventional cell."], "values": {"band_gap_eV": 7.31, "gap_type": "direct", "valence_top_at": "Γ", "conduction_bottom_at": "Γ", "least_direct_gap_eV": 7.31, "band_gap_with_spin_orbit_eV": 7.23, "least_direct_gap_with_spin_orbit_eV": 7.23}, "structure": {"cell": {"a": 5.355, "b": 6.568, "c": 12.217, "beta": 100.97}, "sites": [["Hf", "2a", 0.1819, -0.0028, 0.3701], ["H", "2a", -0.0567, 0.1453, 0.9717], ["H", "2a", 0.0057, 0.0756, 0.0953], ["H", "2a", 0.1091, 0.4045, 0.1289], ["H", "2a", 0.168, 0.5719, 0.2223], ["H", "2a", 0.3554, 0.074, 0.0399], ["H", "2a", 0.5158, 0.9059, 0.8141], ["P", "2a", 0.2453, 0.4961, 0.4421], ["P", "2a", 0.3802, 0.5879, 0.8069], ["O", "2a", 0.0827, 0.5003, 0.5322], ["O", "2a", 0.1129, 0.5022, 0.7727], ["O", "2a", 0.0661, 0.1637, 0.0418], ["O", "2a", 0.1855, 0.6821, 0.3651], ["O", "2a", 0.186, 0.3077, 0.3689], ["O", "2a", 0.2131, 0.5244, 0.1529], ["O", "2a", 0.3548, 0.8238, 0.7952], ["O", "2a", 0.4655, 0.5287, 0.9324], ["O", "2a", 0.4298, 0.0042, 0.259], ["O", "2a", 0.4733, -0.0029, 0.5027]], "relaxed_in": "r²SCAN+rVV10", "starting_structure": "a calculated one from the Materials Project"}, "ground_state": {"method": "r²SCAN+rVV10", "program": "dft", "energy_above_hull_meV_per_atom": 12, "band_gap_eV": 6.05, "band_gap_with_spin_orbit_eV": 5.95, "magnetic_order": "none"}, "notes_on_the_results": {"notes": ["The conduction bands are as low at a point near k = (0, 0.27, 0.5), to within 0.01 eV."], "on_the_method": {"known_error": "In our tests on 19 crystals other than halides to which it gave over 6 eV, HSE06 missed the measured gap, mostly an edge of absorption, by 0.65 eV on average, and was usually too narrow."}}, "run_times": {"this_property": ["HSE06 single point with band energies, 2 runs (38 atoms): 47 s (12 k-points, bands at 2 k-points) and 72 s (18 k-points, bands at 8 k-points) on 16 vCPUs (AMD EPYC).", "HSE06+SOC single point with band energies (38 atoms, 12 k-points, bands at 2 k-points): 3.8 min on 32 vCPUs (AMD EPYC).", "Together these used 2.5 vCPU-hours."]}}